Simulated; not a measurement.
{"step": "Cu(CH3)* + H* → Cu* + CH4*", "face": "θ-CuAl₂(001)", "about": "Part of a network of reactions for the thermal atomic layer deposition of CuAl2 on itself. The slab was cut from the crystal at rev-vdW-DF2's lattice (a = 6.044, c = 4.870 Å), and is 7.1 Å thick, with its lowest 55% of atoms held and Al outermost. In rev-vdW-DF2 it had the lowest surface energy of 29 endings of 9 low-index faces that aren't polar, each in its smallest cell, at chemical potentials midway between those of the film's equilibria with its two neighbouring solids. In rev-vdW-DF2's tests of this slab with Cl, CO and an adatom, a finer k-mesh than the energies' moved an energy of adsorption by up to 0.07 eV (5.8%), a wider cell (where the site was the same) by 0.02 eV (1.8%), and more held layers by 0.10 eV (8.0%), where the percentages are of those energies' mean size. The film is taken to be this form of the crystal, though it may grow in another, or be amorphous.", "method": "Plane-wave PAW DFT in our DFT code. rev-vdW-DF2 made the structures and vibrations, from starts that learned potentials proposed, and r²SCAN+rVV10, optB88-vdW and RPBE are single points on those structures. optB88-vdW is close kin to rev-vdW-DF2, so their agreement shows little, and RPBE has no dispersion, so it binds large fragments too weakly. A star marks what is adsorbed. Each fragment is alone in its cell on a clean face, where a film that grows is crowded and rough. Energies are electronic, with no zero-point energy unless they say so. The slab is Al64Cu24, with its lowest 48 atoms held, in a cell of 1.46 nm² by 25 Å, with a dipole correction. Its k-mesh is 3×3 for structures and 3×3 for energies, which are extrapolated from a Gaussian smearing of 0.2 eV. Each energy had a search for lower electronic states. rev-vdW-DF2's also tested for a magnet, and the other methods have spin only where it found one. Wavenumbers are with the slab held still, so by the reduced mass the stretch of a bond to one of its atoms is too low, by up to about half where that atom is much the lighter. Reactants and products are each at their lowest found, and apart, from runs that aren't among those timed here. Atoms count as bonded within 1.22 times the sum of their covalent radii plus 0.1 Å, and hollows of different stacking aren't told apart.", "search": "The learned potential PET-MAD began 18 scans and 40 guesses with the bonds half made, and refined the lowest, which it also tried at 24 other places. Another learned potential climbed from 32 copies of the lowest tops. DFT tried 3 of the lowest paths, and a lower one may exist. Moves between sites and conformers are taken to be faster than the step. One calculator jumped between all these structures, which is the likely cause of any warning on its trajectory's energy.", "known_errors": ["Against 15 barriers of small molecules on Ru, Rh, Ir and NiAl, derived from measurements (three are those of functionals that match molecular beams, one of them RPBE), the mean absolute error was 0.41 eV (46% of the mean size) in rev-vdW-DF2, 0.50 (55%) in r²SCAN+rVV10, 0.35 (39%) in optB88-vdW and 0.16 (18%) in RPBE. On average rev-vdW-DF2 put the 7 from the gas 0.56 eV (77%) too low, the 5 splittings on the surface 0.29 eV (31%) too low and the 3 recombinations 0.28 eV (22%) too high. In rev-vdW-DF2, 29 differences between them of over 0.2 eV (0.87 on average) were 58% off, and 86% had the right sign. So rev-vdW-DF2 missed our pass mark (0.2 eV and 25%, with differences under 50% off and 85% right in sign). RPBE met it. Trends between faces are barely tested. No measured case had a halogen, a precursor or a large ligand, or was on Mo or a silicide.", "In all 26 whole reactions that were checked against tabulated enthalpies (of metal halides, carbonyls and RuO₄), all four methods put the way from the gaseous precursor to the film too far uphill, by a mean 1.6 to 1.9 eV a molecule (47% to 57% of the mean size). Their spread doesn't show this error, and how it's shared among the steps is unknown.", "A random 162 steps were searched again on PET-MAD alone, about three times as hard and from another seed. In rev-vdW-DF2 its top was over 0.1 eV lower (about 14% of a typical barrier) in 24, and that much higher in 11. Only 10 of the lower ones were converged saddles that lead to the products, and those were at most 0.5 eV lower.", "As a test of the program alone, VASP made r²SCAN+rVV10 single points on the same structures for 1099 steps of smaller fragments without spin. Its barriers differed from our DFT code's by a mean 0.004 eV (0.6% of their mean size), and by at most 0.03."], "outcome": "The top is a saddle that was converged on DFT's forces, with a negative curvature along its mode. DFT relaxations from its two sides gave the structures before and after it. Those could stop at 0.05 eV/Å, so either may be a shelf and no true minimum. It's the highest point of a path of several stages, not all of which DFT followed.", "top_above_the_reactants_eV": {"rev-vdW-DF2": 0.72, "r²SCAN+rVV10": 0.62, "optB88-vdW": 0.83, "RPBE": 0.77, "range": "0.21 eV, 29% of their mean size (0.21 eV without RPBE)"}, "reaction_energy_eV": {"rev-vdW-DF2": -0.35, "r²SCAN+rVV10": -0.5, "optB88-vdW": -0.35, "RPBE": -0.39, "range": "0.15 eV, 38% of their mean size (0.15 eV without RPBE)", "signs": "agree"}, "rates": {"about": "By transition-state theory, at kT/h over the highest in free energy of the top and the two sides, with no tunnelling, diffusion or count of equivalent paths. Where two fragments meet, a constant is per site, and is to be multiplied by both coverages. The adsorbate's atoms vibrate harmonically on a rigid slab, with imaginary modes and those under 50 cm⁻¹ raised to that, which understates the entropy of what is loosely bound.", "°C": [200, 300, 400], "forward": {"rev-vdW-DF2_zero_point_change_to_the_top_eV": 0.0, "rev-vdW-DF2_prefactor_over_the_top_at_300_°C_per_s": "3.3e+12", "log10_rate_constant_per_s": {"rev-vdW-DF2": [4.8, 6.1, 7.1], "r²SCAN+rVV10": [5.8, 7.0, 7.8], "optB88-vdW": [3.6, 5.2, 6.3], "RPBE": [4.3, 5.7, 6.8], "range": [2.2, 1.8, 1.5], "range_without_RPBE": [2.2, 1.8, 1.5]}}, "backward": {"rev-vdW-DF2_zero_point_change_to_the_top_eV": -0.13, "rev-vdW-DF2_prefactor_over_the_top_at_300_°C_per_s": "1.1e+11", "log10_rate_constant_per_s": {"rev-vdW-DF2": [1.0, 2.7, 4.0], "r²SCAN+rVV10": [0.5, 2.3, 3.6], "optB88-vdW": [-0.2, 1.8, 3.2], "RPBE": [0.1, 2.0, 3.3], "range": [1.2, 0.9, 0.8], "range_without_RPBE": [1.2, 0.9, 0.8]}}}, "in_rev-vdW-DF2": {"apart": {"Cu(CH3)*": "Cu to 4 Al and 1 Cu", "H*": "H to 1 Al", "Cu*": "Cu to 4 Al and 2 Cu", "CH4*": "no bond to the slab"}, "along_the_path": {"before": {"eV_against_the_top_on_the_structures_mesh": -1.0, "parting_Cu1–C2_Å": 2.14, "forming_C2–H6_Å": 3.39, "bonded": "Cu to 4 Al and 1 Cu; C to 1 Al; H to 1 Al"}, "top": {"eV_against_the_top_on_the_structures_mesh": 0.0, "parting_Cu1–C2_Å": 2.07, "forming_C2–H6_Å": 1.65, "bonded": "Cu to 4 Al and 1 Cu"}, "after": {"eV_against_the_top_on_the_structures_mesh": -0.96, "parting_Cu1–C2_Å": 2.62, "forming_C2–H6_Å": 1.11, "bonded": "Cu to 4 Al and 1 Cu"}}, "at_the_top": {"bonds_to_the_slab_Å": {"Cu1–Cu(s)": [2.37], "Cu1–Al(s)": [2.51, 2.54, 2.59, 2.6]}, "own_bonds_Å": {"Cu1–C2": 2.07, "C2–H3": 1.09, "C2–H4": 1.1, "C2–H5": 1.09, "Cu1–H6": 1.54}, "bader_charge_e": -0.88, "bader_charges_e": {"Cu1": -0.55, "C2": -0.21, "H3": 0.02, "H4": 0.03, "H5": 0.02, "H6": -0.2}, "work_function_eV": {"clean": 4.06, "with_it": 4.0}, "d_band_centre_of_the_bonded_atoms_when_clean_eV": -3.8, "largest_move_of_a_slab_atom_Å": 0.2, "wavenumbers_cm-1": "1096i 22i 66 99 111 132 172 378 421 748 822 1136 1395 1407 1709 2961 3049 3073", "structure_Å": "Cu1 0.00 0.00 1.28; C2 -0.26 0.16 3.33; H3 -0.94 -0.61 3.70; H4 0.78 -0.11 3.56; H5 -0.49 1.13 3.77; H6 -1.17 0.67 2.04; Cu(s) -0.01 0.01 -1.08; Al(s) 1.02 2.06 0.09; Al(s) 2.02 -0.99 0.18; Al(s) -2.06 1.00 0.16; Al(s) -0.91 -2.10 0.06"}}, "doubts": ["Some of these results are doubtful; see the notes after them."], "notes_on_the_results": {"doubts": ["Cu* moves distant atoms of the slab by up to 0.63 Å, so its energy may include a change of the face itself.", "The minimum just before the top, with the reactants side by side, lies 0.29 eV below them apart, so the barrier from there is that much higher."]}, "run_times": ["a search for a fragment's poses with the learned potential PET-MAD (93 atoms): 284 s on 16 vCPUs (AMD EPYC).", "a search for a step's saddles with the learned potential PET-MAD (94 atoms): 2,137 s on 16 vCPUs (AMD EPYC).", "rev-vdW-DF2 search for a saddle and its ends in our DFT code, with the learned potential PET-MAD choosing the steps, 2 runs (94 atoms): 1,294 to 1,473 s each on 16 vCPUs (AMD EPYC).", "rev-vdW-DF2 relaxation of a slab in our DFT code (88 atoms): 45 s on 16 vCPUs (AMD EPYC).", "rev-vdW-DF2 single point on a slab in our DFT code, with a search for lower electronic states, 3 runs (88 to 94 atoms): 29 to 306 s each on 16 vCPUs (AMD EPYC).", "r²SCAN+rVV10 single point on a slab in our DFT code, with a search for lower electronic states, 2 runs (88 to 94 atoms): 112 to 180 s each on 16 vCPUs (AMD EPYC).", "optB88-vdW single point on a slab in our DFT code, with a search for lower electronic states, 2 runs (88 to 94 atoms): 32 to 79 s each on 16 vCPUs (AMD EPYC).", "RPBE single point on a slab in our DFT code, with a search for lower electronic states, 2 runs (88 to 94 atoms): 34 s each on 16 vCPUs (AMD EPYC).", "searches for saddles and their ends with a learned potential, and not DFT (94 atoms): 17 s on one shared H100.", "rev-vdW-DF2 force constants of an adsorbate by finite differences in our DFT code (94 atoms): 1,315 s on 16 vCPUs (AMD EPYC)."]}